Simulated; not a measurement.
{"formula": "Ba2LaCu2NbO8", "space_group": "I4/mcm", "property": "infrared spectrum", "method": {"name": "r²SCAN, from the harmonic vibrations at Γ and the Born charges, with those charges from Berry phases, and with the electronic permittivity in HSE06", "program": "dft", "known_error": "In our tests of r²SCAN on 200 measured infrared and Raman lines of 41 crystals, half of the frequencies were within 1.6% and nine in ten within 7%, soft ones worst, but no intensity was compared with a measurement; none of those tests was on a magnet."}, "notes": ["In our tests HSE06's electronic permittivity was 5% below the measured one in MnO, and 7 to 25% below PBEsol+U's in four oxides.", "By symmetry, the optical modes are 6A1g + 2B1g + 5B2g + 11Eg, seen in Raman spectra alone; 7A2u + 13Eu, seen in infrared spectra alone; and 4A1u + 4A2g + 4B1u + B2u, seen in neither.", "Only a few kinds of bond are examined in naming a mode's motion, so it may also stretch others.", "The lines are at their harmonic, transverse frequencies, and a negative one is imaginary. Stability away from Γ wasn't calculated. Intensities are areas, averaged over directions and for a mole of the formula as it's written. A relative one has the largest as 100, and is null where symmetry forbids the line. Brackets give the direction of the field that is absorbed. Only the main shares of the kinetic energy are given.", "The remaining notes are on the crystal's structure and ground state.", "r²SCAN can choose the wrong magnetic order, or give one to a crystal that really has none."], "caution": "Some of these results are doubtful; see the notes after them.", "structure": {"cell": {"a": 5.597, "c": 24.223}, "sites": [["Ba", "8g", 0, 0.5, 0.0973], ["La", "4b", 0, 0.5, 0.25], ["Cu", "8f", 0, 0, 0.1778], ["Nb", "4c", 0, 0, 0], ["O", "8f", 0, 0, 0.0808], ["O", "8h", 0.2101, 0.7101, 0], ["O", "16l", 0.2493, 0.7493, 0.315]], "relaxed_in": "r²SCAN", "starting_structure": "a calculated one from the Materials Project"}, "values": {"infrared_active_lines": 20, "strongest_line_cm-1": null, "as_calculated_for_the_unstable_structure": {"strongest_line_cm-1": null, "its_intensity_km_per_mol": null, "total_intensity_km_per_mol": 16337, "highest_polar_longitudinal_frequency_cm-1": 709, "lines": [{"frequency_cm-1": -83, "symmetry": "Eu (⊥ c)", "relative_intensity": 100, "raman_active": false, "kinetic_energy": "Nb 58%, O 40%", "motion": "stretches Nb–O"}, {"frequency_cm-1": 75, "symmetry": "Eu (⊥ c)", "relative_intensity": 5, "raman_active": false, "kinetic_energy": "La 41%, O 23%, Ba 21%"}, {"frequency_cm-1": 76, "symmetry": "Eg", "relative_intensity": null, "raman_active": true, "kinetic_energy": "Ba 87%"}, {"frequency_cm-1": 90, "symmetry": "B2g", "relative_intensity": null, "raman_active": true, "kinetic_energy": "Ba 76%, La 24%"}, {"frequency_cm-1": 100, "symmetry": "B1u", "relative_intensity": null, "raman_active": false, "kinetic_energy": "Ba 100%"}, {"frequency_cm-1": 103, "symmetry": "Eu (⊥ c)", "relative_intensity": 0, "raman_active": false, "kinetic_energy": "Ba 71%"}, {"frequency_cm-1": 109, "symmetry": "A2u (∥ c)", "relative_intensity": 1, "raman_active": false, "kinetic_energy": "Cu 35%, Nb 20%, O 18%"}, {"frequency_cm-1": 109, "symmetry": "Eg", "relative_intensity": null, "raman_active": true, "kinetic_energy": "Ba 78%, O 20%"}, {"frequency_cm-1": 120, "symmetry": "Eu (⊥ c)", "relative_intensity": 11, "raman_active": false, "kinetic_energy": "Ba 60%, O 25%"}, {"frequency_cm-1": 131, "symmetry": "A1g", "relative_intensity": null, "raman_active": true, "kinetic_energy": "Ba 53%, Cu 37%"}, {"frequency_cm-1": 135, "symmetry": "A2u (∥ c)", "relative_intensity": 11, "raman_active": false, "kinetic_energy": "Ba 45%, O 25%, Nb 20%"}, {"frequency_cm-1": 138, "symmetry": "Eg", "relative_intensity": null, "raman_active": true, "kinetic_energy": "Cu 65%, O 23%"}, {"frequency_cm-1": 139, "symmetry": "A1g", "relative_intensity": null, "raman_active": true, "kinetic_energy": "Cu 60%, Ba 39%"}, {"frequency_cm-1": 139, "symmetry": "B2g", "relative_intensity": null, "raman_active": true, "kinetic_energy": "La 76%, Ba 24%"}, {"frequency_cm-1": 143, "symmetry": "Eg", "relative_intensity": null, "raman_active": true, "kinetic_energy": "La 69%"}, {"frequency_cm-1": 147, "symmetry": "Eg", "relative_intensity": null, "raman_active": true, "kinetic_energy": "O 63%, La 18%"}, {"frequency_cm-1": 148, "symmetry": "A1u", "relative_intensity": null, "raman_active": false, "kinetic_energy": "Cu 98%"}, {"frequency_cm-1": 159, "symmetry": "A2g", "relative_intensity": null, "raman_active": false, "kinetic_energy": "Cu 99%"}, {"frequency_cm-1": 160, "symmetry": "Eu (⊥ c)", "relative_intensity": 4, "raman_active": false, "kinetic_energy": "Cu 47%, La 36%"}, {"frequency_cm-1": 164, "symmetry": "A1g", "relative_intensity": null, "raman_active": true, "kinetic_energy": "O 93%"}, {"frequency_cm-1": 182, "symmetry": "A1g", "relative_intensity": null, "raman_active": true, "kinetic_energy": "O 100%"}, {"frequency_cm-1": 192, "symmetry": "A2u (∥ c)", "relative_intensity": 3, "raman_active": false, "kinetic_energy": "La 46%, Cu 38%"}, {"frequency_cm-1": 201, "symmetry": "Eu (⊥ c)", "relative_intensity": 4, "raman_active": false, "kinetic_energy": "O 86%"}, {"frequency_cm-1": 215, "symmetry": "B1u", "relative_intensity": null, "raman_active": false, "kinetic_energy": "O 100%"}, {"frequency_cm-1": 228, "symmetry": "A2u (∥ c)", "relative_intensity": 0, "raman_active": false, "kinetic_energy": "O 100%"}, {"frequency_cm-1": 232, "symmetry": "A1u", "relative_intensity": null, "raman_active": false, "kinetic_energy": "Nb 80%, O 20%"}, {"frequency_cm-1": 236, "symmetry": "Eu (⊥ c)", "relative_intensity": 0, "raman_active": false, "kinetic_energy": "O 99%"}, {"frequency_cm-1": 257, "symmetry": "Eu (⊥ c)", "relative_intensity": 0, "raman_active": false, "kinetic_energy": "Cu 82%, O 16%"}, {"frequency_cm-1": 270, "symmetry": "Eg", "relative_intensity": null, "raman_active": true, "kinetic_energy": "O 52%, Cu 45%"}, {"frequency_cm-1": 276, "symmetry": "Eu (⊥ c)", "relative_intensity": 0, "raman_active": false, "kinetic_energy": "O 76%, Cu 16%"}, {"frequency_cm-1": 277, "symmetry": "Eg", "relative_intensity": null, "raman_active": true, "kinetic_energy": "O 48%, Cu 42%"}, {"frequency_cm-1": 291, "symmetry": "A2u (∥ c)", "relative_intensity": 38, "raman_active": false, "kinetic_energy": "O 66%, Nb 16%, La 15%"}, {"frequency_cm-1": 291, "symmetry": "B1u", "relative_intensity": null, "raman_active": false, "kinetic_energy": "O 100%"}, {"frequency_cm-1": 293, "symmetry": "B2g", "relative_intensity": null, "raman_active": true, "kinetic_energy": "O 100%"}, {"frequency_cm-1": 297, "symmetry": "Eg", "relative_intensity": null, "raman_active": true, "kinetic_energy": "O 99%"}, {"frequency_cm-1": 323, "symmetry": "Eu (⊥ c)", "relative_intensity": 39, "raman_active": false, "kinetic_energy": "O 83%, Cu 16%"}, {"frequency_cm-1": 330, "symmetry": "B2u", "relative_intensity": null, "raman_active": false, "kinetic_energy": "O 100%", "motion": "stretches Cu–O"}, {"frequency_cm-1": 331, "symmetry": "B1g", "relative_intensity": null, "raman_active": true, "kinetic_energy": "O 100%", "motion": "stretches Cu–O"}, {"frequency_cm-1": 345, "symmetry": "Eg", "relative_intensity": null, "raman_active": true, "kinetic_energy": "O 86%"}, {"frequency_cm-1": 371, "symmetry": "Eu (⊥ c)", "relative_intensity": 2, "raman_active": false, "kinetic_energy": "Nb 78%, O 21%"}, {"frequency_cm-1": 392, "symmetry": "B2g", "relative_intensity": null, "raman_active": true, "kinetic_energy": "O 100%"}, {"frequency_cm-1": 407, "symmetry": "Eg", "relative_intensity": null, "raman_active": true, "kinetic_energy": "O 100%"}, {"frequency_cm-1": 422, "symmetry": "A1g", "relative_intensity": null, "raman_active": true, "kinetic_energy": "O 96%"}, {"frequency_cm-1": 422, "symmetry": "B2g", "relative_intensity": null, "raman_active": true, "kinetic_energy": "O 100%"}, {"frequency_cm-1": 428, "symmetry": "A2u (∥ c)", "relative_intensity": 0, "raman_active": false, "kinetic_energy": "O 89%"}, {"frequency_cm-1": 465, "symmetry": "A1u", "relative_intensity": null, "raman_active": false, "kinetic_energy": "O 84%", "motion": "stretches Cu–O and Nb–O"}, {"frequency_cm-1": 484, "symmetry": "Eg", "relative_intensity": null, "raman_active": true, "kinetic_energy": "O 91%", "motion": "stretches Cu–O"}, {"frequency_cm-1": 485, "symmetry": "Eu (⊥ c)", "relative_intensity": 26, "raman_active": false, "kinetic_energy": "O 91%", "motion": "stretches Cu–O"}, {"frequency_cm-1": 488, "symmetry": "B1u", "relative_intensity": null, "raman_active": false, "kinetic_energy": "O 100%"}, {"frequency_cm-1": 492, "symmetry": "A2g", "relative_intensity": null, "raman_active": false, "kinetic_energy": "O 99%", "motion": "stretches Cu–O"}, {"frequency_cm-1": 518, "symmetry": "Eu (⊥ c)", "relative_intensity": 37, "raman_active": false, "kinetic_energy": "O 100%", "motion": "stretches Nb–O"}, {"frequency_cm-1": 546, "symmetry": "A1u", "relative_intensity": null, "raman_active": false, "kinetic_energy": "O 95%", "motion": "stretches Cu–O"}, {"frequency_cm-1": 553, "symmetry": "B1g", "relative_intensity": null, "raman_active": true, "kinetic_energy": "O 100%", "motion": "stretches Nb–O"}, {"frequency_cm-1": 557, "symmetry": "A2g", "relative_intensity": null, "raman_active": false, "kinetic_energy": "O 100%", "motion": "stretches Cu–O and Nb–O"}, {"frequency_cm-1": 594, "symmetry": "A2u (∥ c)", "relative_intensity": 29, "raman_active": false, "kinetic_energy": "O 76%, Nb 22%", "motion": "stretches Nb–O"}, {"frequency_cm-1": 668, "symmetry": "A1g", "relative_intensity": null, "raman_active": true, "kinetic_energy": "O 99%", "motion": "stretches Nb–O and Cu–O"}, {"frequency_cm-1": 856, "symmetry": "A2g", "relative_intensity": null, "raman_active": false, "kinetic_energy": "O 100%", "motion": "stretches Nb–O"}]}}, "ground_state": {"method": "r²SCAN", "program": "dft", "energy_above_hull_meV_per_atom": 0, "magnetic_order": "antiferromagnetic"}, "notes_on_the_results": {"notes": ["The mode at 83i cm⁻¹ would give the strongest line if its frequency were real. No line or strength counts as a value, since the structure is unstable.", "The Born charges, as means over directions and each element's atoms, are 2.85 for Ba, 4.04 for La, 2.13 for Cu, 7.80 for Nb and −2.72 for O. A line's dipole needn't follow from the mean Born charges, since their principal values run from 1.27 to 2.56 for Cu and from −6.22 to −1.53 for O.", "An imaginary frequency means that in r²SCAN the crystal would distort along that vibration. Moving the atoms along the vibration at 83i cm⁻¹ would lower the space group to Ima2 or Fmm2, or further, depending on how its components are combined.", "The remaining notes are on the crystal's structure and ground state.", "Without a U, the gap in r²SCAN of a compound with moments on an open d shell can be several times too narrow."]}, "run_times": {"this_property": ["r²SCAN finite-difference Γ-point phonons with their ground state (28 atoms, 64 k-points, spin-polarised): 8.2 min on 16 vCPUs (AMD EPYC).", "r²SCAN single point with Berry-phase polarisation, 21 runs (28 atoms, 7×7×7 k-mesh, spin-polarised): 35 s to 6.6 min each on 16 vCPUs, summing to 65 min.", "HSE06 single point (28 atoms, 25 k-points, spin-polarised): 36 s on 16 vCPUs (AMD EPYC).", "HSE06 DFPT permittivity and Born charges with their ground state (28 atoms, 25 k-points, further k-points of its own for the field's response, spin-polarised): 16 min on 32 vCPUs (Intel Xeon).", "Together these used 28 vCPU-hours."]}}